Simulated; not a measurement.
{"property": "binding of a point defect to a dislocation", "host": "SiC", "host_structure": "zinc-blende", "dislocation": "Lomer edge dislocation", "burgers_vector": "1/2⟨110⟩, 3.08 Å long", "line": "⟨110⟩", "glide_plane": "{001}", "core": "Si core", "form": "5/7 ring (rings as seen along the line)", "defect": "N in place of C", "series": ["Substitutes for C, and its vacancy, at the Lomer edge dislocation (Si core) in 3C-SiC, by defect", "N in place of C at the dislocations of 3C-SiC, by dislocation"], "definition": "The defect's energy in the perfect crystal less that at its best place found at the core, each over the same cell without it, so that a positive value means attraction. The defect is defined by the atoms added and removed, and may take any shape. The main value has the Fermi level at the middle of each method's own gap, and on each side the charge that HSE06 makes stable there, among those found. The cores' own bands keep their filling.", "cell": "A periodic cell of 560 atoms, 12.3 Å long along the line, has two straight dislocations of opposite sign. Each lies 15 Å from the nearest other, and the cell was strained to cancel its mean stress, except along the line. The two cores are chemically unlike. One dislocation takes the defect.", "method": "Plane-wave PAW DFT in our DFT code, at 0 K, with no vibrations or spin–orbit coupling. Every run has a cutoff of 330 eV (the middle of its fade, and below the program's default for many elements) and Gaussian smearing of 0.01 eV. r²SCAN relaxed the structures, at its own lattice. The values in HSE06 and a dielectric-dependent r²SCAN hybrid (15.3% exact exchange, which is 1/ε∞ in r²SCAN) are single points on those. Each supercell's energy follows our DFT code's search for lower electronic states, magnetic ones included. The reference is a perfect supercell of 576 atoms with the same length along the line. Forces are under 0.02 eV/Å, at the k-point (¼, ¼, ¼). Charged cells have Kumagai and Oba's correction, with r²SCAN's static permittivity (a mean of 9.8), and the two cells are aligned by the potential at the atoms farthest from the cores. A charge counts only where our own test finds its carriers bound to the defect, and not spread through the cell or along a core. A carrier that only a hybrid's own relaxation would trap is missed.", "search": "At the core the learned potential PET-MAD made 54 relaxations, from unlike sites and from random leaps. At each charge of the main search another learned potential relaxed 32 starts. DFT relaxed 12 structures: the lowest of those and some sites picked for their strain or bonding, and at other charges its own lowest and some with a bond opened. The perfect crystal was searched likewise, with 3 in DFT.", "known_errors": "This kind of calculation missed its small check against measurements. In Si, r²SCAN binds neutral O 44% and neutral B 90% more strongly than measured, and neutral Au 53% more weakly, though measurements average over sites. A weaker check of sites, mostly against images of nitride alloys, passed with 9 of 10: in eight cases in GaN, AlN and diamond (four from one experiment) r²SCAN puts the solute on the observed side of the core, as its size alone would, and in GaN it picks the dislocation that gathers more Al, but not the one that gathers more Mg. Binding energies in other hosts, and the charge levels, are unchecked. In 15 repeats, a cell with 1.8 times the atoms changed r²SCAN's binding by 0.025 eV (3%) on average, and by up to 0.08 eV (20%) for a charged dopant in GaAs. In 5, a longer line changed it by 0.016 eV (1%) on average. In 29 random cases, two searches from different seeds, one twice as wide and neither with exchanges of atoms, gave main values within 0.05 eV in 25. For a vacancy and an interstitial in SiC they differed by 0.6 and 0.7 eV (19 and 66%). In 6 cases the energy at some charge differed by over 0.1 eV, so the other charges and the levels are less sure. On 67 bindings in 14 semiconductors, r²SCAN in VASP differed by 0.024 eV (2%) on average, and at most by 0.18 eV (43%), for Cu in InP. That leaves out five in which VASP ended in another spin state, and those in which it gave no value. In 58 tests of r²SCAN, PBEsol and RPBE on small cells, these settings gave forces within 0.5% of those at 600 eV with the default cores.", "doubts": ["Some of these results are doubtful; see the notes after them."], "charge": {"at_the_core": 1, "in_the_perfect_crystal": 1}, "binding_energy_eV": {"r²SCAN": 0.62, "HSE06": 0.62, "dielectric-dependent r²SCAN hybrid": 0.65}, "by_charge": {"+1": {"r²SCAN at the core": "4 Si at 1.81–1.89 Å, 0.0 μB", "r²SCAN in the perfect crystal": "4 Si at 1.91 Å, 0.0 μB", "binding_eV": {"r²SCAN": 0.62, "HSE06": 0.62}}, "0": {"r²SCAN at the core": "leaves electrons in a band", "r²SCAN in the perfect crystal": "leaves electrons in a band"}, "−1": {"r²SCAN at the core": "leaves electrons in a band", "r²SCAN in the perfect crystal": "leaves electrons in a band"}}, "charge_levels": {"about": "Transitions between the charges that count, in eV above the perfect crystal's valence edge, so with no shallow, hydrogen-like ones. HSE06 has only the charges that r²SCAN makes stable in or near its gap, at the core or in the crystal. The core's are given only within the window in which the clean core stays neutral, as judged by the clean array's bands and by opening a bond to trap two carriers.", "r²SCAN": {"crystal's_gap": 1.72, "in_the_perfect_crystal": "none found", "window": [0.34, 1.66], "at_the_core": "none found", "binding_eV_with_the_Fermi_level_at_the_window's_ends": [0.62, 0.62]}, "HSE06": {"crystal's_gap": 2.23, "in_the_perfect_crystal": "none found", "window": [0.34, 2.18], "at_the_core": "none found", "binding_eV_with_the_Fermi_level_at_the_window's_ends": [0.62, 0.62]}}, "by_place": {"about": "r²SCAN's binding at each unlike place that it relaxed, with the charge +1 there and in the perfect crystal. ", "columns": ["x from the core's middle (Å)", "y", "the clean site's volume (% over the crystal's)", "nearest atoms", "binding (eV)"], "rows": [[-1.4, -3.2, -8.1, "4 Si at 1.81–1.89 Å", 0.62], [0.0, -5.3, -8.3, "4 Si at 1.84–1.86 Å", 0.49], [-7.6, -7.2, 0.0, "4 Si at 1.88–1.93 Å", 0.0, "between the dislocations"], [-2.2, -0.7, 4.3, "3 Si at 1.78–1.88 Å"], [-3.3, 1.5, 6.0, "4 Si at 1.89–2.24 Å", -0.12], [0.4, 1.4, 32.7, "3 Si at 1.85–1.98 Å", -0.24]]}, "structures_in_r²SCAN": {"about": "Of the main states. Atoms are given in Å from the guest, with z along the line, and at the core y normal to {001}. The crystal's nearest neighbours are 1.89 Å apart. A Löwdin charge depends on its basis, and suits only a comparison of the two places.", "clean_core": {"period_ang": 3.08, "in_6.16_ang_of_line": {"rings_of_3_4_5_or_7_atoms": {"5": 4, "7": 4}, "atoms_without_their_four_usual_neighbours": {"Si bonded to 3 C and 1 Si": 4}}, "shortest_and_longest_bonds_ang": {"Si–C": [1.8, 2.18], "Si–Si": [2.3, 2.3]}, "least_and_greatest_bond_angle_deg": [97, 129]}, "at_the_core": {"ang_from_the_core's_middle": 3.5, "side": "the extra half-plane's (compressed)", "clean_site's_Voronoi_volume_percent_over_the_crystal's": -8.1, "clean_site's_neighbours": {"Si": 4}, "electron's_potential_energy_at_the_clean_site_over_the_far_atoms'_eV": 0.5, "nearest_atoms": "4 Si at 1.81–1.89 Å", "ang_off_its_site": 0.02, "host_atoms_that_moved_over_0.3_bonds": 0, "Lowdin_charge_e": -0.87, "moment_added_to_the_cell_muB": 0.0, "charge_correction_eV": 0.1, "atoms": ["N 0.00 0.00 0.00", "Si 1.42 -1.12 0.00", "Si -1.53 -0.95 0.00", "Si 0.27 1.04 -1.55", "Si 0.27 1.04 1.55", "C 2.80 0.02 0.00", "C -2.81 0.32 0.00", "C 1.39 -2.09 -1.53", "C 1.39 -2.09 1.53", "C -1.59 -1.98 -1.53", "C -1.59 -1.98 1.53", "C -0.88 2.43 -1.52", "C -0.88 2.43 1.52", "C -0.01 0.02 -3.06", "C -0.01 0.02 3.06", "Si 2.56 1.02 -1.54", "Si 2.56 1.02 1.54", "Si -2.61 1.40 -1.55", "Si -2.61 1.40 1.55"]}, "in_the_perfect_crystal": {"nearest_atoms": "4 Si at 1.91 Å", "ang_off_its_site": 0.0, "host_atoms_that_moved_over_0.3_bonds": 0, "Lowdin_charge_e": -0.86, "moment_added_to_the_cell_muB": 0.0, "charge_correction_eV": 0.1, "atoms": ["N 0.00 0.00 0.00", "Si 0.00 -1.91 0.00", "Si 1.80 0.64 0.00", "Si -0.90 0.64 1.56", "Si -0.90 0.64 -1.56", "C -0.88 2.50 -1.53", "C 0.88 -2.50 -1.53", "C 0.88 -2.50 1.53", "C -0.88 2.50 1.53", "C 2.65 0.00 1.53", "C -2.65 0.00 1.53", "C 2.65 0.00 -1.53", "C -2.65 0.00 -1.53", "C 1.76 2.50 0.00", "C -1.77 -2.50 0.00", "C 0.00 0.00 3.06", "C 0.00 0.00 -3.06"]}}, "notes_on_the_results": {"doubts": ["So whatever happens over about 5 Å from a core may owe more to the cell than to a lone dislocation."]}, "run_times": ["r²SCAN relaxation of the host alone in the dipole's cell, with a search for lower electronic states, in our DFT code (560 atoms): 261 s on 16 vCPUs (AMD EPYC).", "a search of a defect's sites and shapes, with the learned potential PET-MAD, 2 runs (560 to 576 atoms): 277 to 288 s each on 16 vCPUs (AMD EPYC, Intel Xeon).", "r²SCAN relaxation of the defect in the dipole's cell, with a search for lower electronic states, in our DFT code, 12 runs (560 atoms): 261 to 1,156 s each on 16 vCPUs (AMD EPYC).", "relaxations with a learned potential, and not DFT, 6 runs (560 to 576 atoms): 4 to 8 s each on one shared H100.", "HSE06 single point of the defect in the dipole's cell, with a search for lower electronic states, in our DFT code, 2 runs (560 atoms): 28 to 46 s each on one H200.", "HSE06 single point of the host alone in the dipole's cell, with a search for lower electronic states, in our DFT code (560 atoms): 32 s on one H100.", "r²SCAN relaxation of carriers that the clean core traps, in the dipole's cell, with a search for lower electronic states, in our DFT code, 2 runs (560 atoms): 277 to 365 s each on 16 vCPUs (AMD EPYC).", "dielectric-dependent r²SCAN hybrid single point of the defect in the dipole's cell, with a search for lower electronic states, in our DFT code (560 atoms): 44 s on one H200.", "dielectric-dependent r²SCAN hybrid single point of the host alone in the dipole's cell, with a search for lower electronic states, in our DFT code (560 atoms): 39 s on one H200.", "r²SCAN relaxation of the host alone in the perfect supercell, with a search for lower electronic states, in our DFT code (576 atoms): 245 s on 16 vCPUs (AMD EPYC).", "r²SCAN relaxation of the defect in the perfect supercell, with a search for lower electronic states, in our DFT code, 3 runs (576 atoms): 257 to 796 s each on 16 vCPUs (AMD EPYC).", "HSE06 single point of the defect in the perfect supercell, with a search for lower electronic states, in our DFT code (576 atoms): 30 s on one H200.", "HSE06 single point of the host alone in the perfect supercell, with a search for lower electronic states, in our DFT code (576 atoms): 29 s on one H200.", "dielectric-dependent r²SCAN hybrid single point of the defect in the perfect supercell, with a search for lower electronic states, in our DFT code (576 atoms): 43 s on one H200.", "dielectric-dependent r²SCAN hybrid single point of the host alone in the perfect supercell, with a search for lower electronic states, in our DFT code (576 atoms): 36 s on one H200."]}